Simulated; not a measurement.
{"formula": "Sc3Zn3O", "space_group": "Fd-3m", "property": "surface energy and work function", "of": {"face": "(1 1 1)", "terminations": ["3 Zn, with 3 Sc at 0.13 Å beneath it as cut", "3 Sc, with ZnO3 at 0.44 Å beneath it as cut"]}, "method": {"name": "r²SCAN on a slab", "program": "dft", "known_error": "In our r²SCAN tests, work functions were 0.2 eV too low on average and up to 0.7 (37 faces of 16 crystals), and five elements' mean surface energies within 21% of measurement; compounds' are untested."}, "notes": ["The surface stress is rough: in our test on one face of a metal, it went from 0.8 to 1.9 N/m with the mesh and the thickness.", "The cut breaks 24.2 Sc–Zn (2.86 to 3.08 Å), 19.4 Sc–Sc (3.17 to 3.18 Å), 4.8 Sc–O (2.24 Å) and 4.8 Zn–Zn (2.57 Å) bonds per nm², for the two new faces together.", "The slab's two sides differ, so its energy and stress are their means, and any pair of numbers is in the order of the terminations.", "The slab is bare and stoichiometric. A learned potential (PET-OMat) chose its cut and starting positions, from which r²SCAN relaxed it, with its middle held. A reconstruction may have been missed, and no other thickness was tried."], "values": {"mean_surface_energy_J_per_m2": 1.54, "work_function_eV": [3.83, 3.19], "mean_tensile_surface_stress_averaged_over_directions_N_per_m": 1.7, "outer_atoms_move_out_from_slab_middle_A": [{"Zn": -0.09}, {"Sc": -0.05}]}, "structure": {"origin_choice": 2, "cell": {"a": 11.955}, "sites": [["Sc", "48f", 0.4367, 0.125, 0.125], ["Zn", "16c", 0, 0, 0], ["Zn", "32e", 0.2061, 0.2061, 0.2061], ["O", "16d", 0.5, 0.5, 0.5]], "relaxed_in": "r²SCAN", "starting_structure": "a calculated one from the Alexandria database", "slab": {"atoms": 56, "thickness_A": 13.8, "surface_cell": {"a": 8.45, "b": 8.45, "gamma": 120.0}}}, "ground_state": {"method": "r²SCAN", "program": "dft", "energy_above_hull_meV_per_atom": 0, "magnetic_order": "none"}, "run_times": {"this_property": ["The learned potential PET-OMat, first guess at the structure, which DFT may not use (28 atoms): 9 s on 4 vCPUs (AMD EPYC).", "The learned potential PET-OMat, screening and relaxations of candidate slabs, 4 runs: from 68 s (at most 112 atoms, 1 face) to 4.5 min (at most 112 atoms, 6 faces) on 16 vCPUs (AMD EPYC), summing to 9.5 min.", "r²SCAN relaxation in a fixed cell (56 atoms, 25 k-points, cell with vacuum, 6 steps): 3.7 min on 4 vCPUs (Intel Xeon 6975P-C).", "r²SCAN relaxation in a fixed cell, 3 runs (cell with vacuum): from 75 s (56 atoms, 25 k-points, 5 steps) to 3.5 min (56 atoms, 25 k-points, 7 steps) on 16 vCPUs, summing to 7.0 min.", "r²SCAN relaxation in a fixed cell (84 atoms, 20 k-points, cell with vacuum, 5 steps): 8 s on one H100 GPU.", "r²SCAN single point, 5 runs: from 2.4 min (56 atoms, 49 k-points, cell with vacuum) to 9.6 min (28 atoms, 560 k-points) on 4 vCPUs, summing to 27 min.", "r²SCAN single point, 3 runs (cell with vacuum): from 58 s (56 atoms, 49 k-points) to 1.7 min (84 atoms, 35 k-points) on 16 vCPUs (AMD EPYC), summing to 4.3 min.", "Together these used 7.6 vCPU-hours and 8 s of an H100.", "These runs were for 5 cuts of its faces together."]}}